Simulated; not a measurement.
{"film": "hydrogenated amorphous silicon nitride (SiN:H) with 20% H", "guest": "Au", "method": "Plane-wave PAW DFT in our DFT code, at Γ, in fixed periodic cells with one added atom of the guest. Many starts were proposed by a learned potential, and r²SCAN found every structure here, with a cutoff of 330 eV, coarse grids and a held total spin. Energies are single points at those structures, with a free spin and the program's search for lower electronic states, in r²SCAN, r²SCAN+rVV10 and PBEsol at 570 eV, and in HSE06 and DD-PBE0 at 510 eV. (The cutoffs are smooth, and the program's warnings quote their upper ends, 10% higher.) Another method may prefer another site, spin or path than r²SCAN's. DD-PBE0 is PBE0 with 1/ε∞ of exact exchange, here 0.28. A full shell with a wide gap was tested for a magnetic state only in r²SCAN. There is no spin–orbit coupling, and no thermal or zero-point term. A cell's highest filled and lowest empty Kohn–Sham levels are given where they lie at the guest, shifted for its images, which can put them outside the gap.", "cells": "The film is modelled by 5 periodic cells, with no surface, which were chosen from 12 for a low energy and a wide gap. Each was built from chosen groups, with no dangling bond, by Wooten, Winer and Weaire's bond switching on our own rough springs, at a chosen 2.5 g/cm³, so its chemistry is assumed, and a deposited film has more defects. The learned potential PET-MAD-S 1.6 then relaxed each, with or without a brief anneal, and kept whichever of 40 or more local disturbances lowered it, and r²SCAN+rVV10 relaxed it to zero stress. This record uses 4 of them. Once relaxed, the fourth has one twofold N.", "check_against_measurements": "We found no measured energy of solution or charge level to check these against. Ten ions' bonds in silica, two silicate glasses and As₂Se₃ were a mean of 3.7% from those in X-ray absorption, and mostly too long, which missed our mark of 3%. The measured ions have compensating charges nearby, which these lack, and six are in a glass of another composition.", "known_errors": "Cells scatter by a median 0.14 eV, and in 10 trials another seed's first search moved the stablest energy by a mean of 0.15 eV (each about 6% of a typical one), and at worst by 0.65 eV. In cells four times as large, 9 energies at charge +1 moved by a mean of 0.02 eV (about 1%), 16 at +2 by 0.10 eV (2%), and 10 at higher charges by 0.25 eV (5%), and at worst by 0.53 eV. About a tenth of charged sites have a potential that is centred away from the guest, and can be further off. VASP's r²SCAN, at the same structures, differed from 21 energies of solution by a mean of 0.04 eV (1.5%). A search twice as hard found a site over 0.1 eV lower for 16 of 81 charges, and ended that much higher for 3. Real films have rarer and deeper sites, and other defects, than a few small cells do, and their density may differ.", "film_alone": {"atoms_in_a_cell": {"Si": 44, "N": 62, "H": 26}, "density_g_per_cm3": 2.55, "r²SCAN_permittivity_at_Γ_as_a_median_of_three_cells": {"static": 6.71, "optical": 3.53}, "gap_at_Γ_eV": {"r²SCAN": 4.3, "r²SCAN+rVV10": 4.19, "PBEsol": 3.71, "HSE06": 5.17, "DD-PBE0": 6.19}, "flaws_summed_over_these_cells": {"N with 4 bonds": 1, "N with 2 bonds": 1}}, "definitions": "An energy of solution is that of moving one atom from its own crystal (fcc Au, relaxed in each semilocal method on a dense mesh), or from the vacuum, to the lowest site found in a cell. Any electrons go to or from the middle of that method's gap. A real contact sets another Fermi level, and each eV higher adds the charge × 1 eV, so a negative energy needn't mean that the metal dissolves. A charge is the whole cell's, and needn't be the guest's oxidation state. Its images are corrected by Kumagai and Oba's scheme. Charges from −1 to +3 were tried. A learned potential relaxed over 100 starts in a cell, in its voids and its bonds, and at each charge r²SCAN relaxed the lowest few and some others. In cell 4 r²SCAN also started from low sites found there for Ba. In cell 3 r²SCAN also started from low sites found there for Be. The guest replaces no atom, so a slow reaction with the film could end lower. A charge has values only if r²SCAN leaves no loose electron, hole or spin in the film in at least half of the cells, though the film's own bonds may take up or give a pair of electrons. A level under 0 or over the gap lies in a band. Two of the film's atoms count as bonded up to 0.33 Å over their covalent radii's sum, unless both are Si, Ge, B or P and they share two or more N, O or C neighbours. A bond is listed as broken or made only if their distance also changes by over 0.5 Å, and a metal's contacts with metals, Si or Ge aren't listed.", "stablest_charge_at_mid-gap": {"r²SCAN": "−1", "r²SCAN+rVV10": "−1", "PBEsol": "−1", "HSE06": "+1", "DD-PBE0": "+1"}, "its_mean_energy_of_solution_eV": {"from_its_crystal": {"r²SCAN": 1.17, "r²SCAN+rVV10": 1.16, "PBEsol": 1.34}, "from_the_free_atom": {"r²SCAN": -2.26, "r²SCAN+rVV10": -2.66, "PBEsol": -2.4, "HSE06": -1.48, "DD-PBE0": -1.5}}, "references'_moments_μB": {"the_free_atom": 1.0}, "mean_charge_levels_over_the_valence_edge_eV": {"r²SCAN": {"+3/+1": -0.11, "+1/−1": 1.96}, "r²SCAN+rVV10": {"+3/+1": -0.11, "+1/−1": 1.96}, "PBEsol": {"+3/+1": -0.18, "+1/−1": 1.85}, "HSE06": {"+3/+1": 0.59, "+1/−1": 2.66}, "DD-PBE0": {"+3/+1": 1.13, "+1/−1": 3.2}}, "methods_agree_on": {"the_stablest_charge": false, "the_sign_from_its_crystal": true, "the_sign_from_the_free_atom": true}, "by_charge": {"−1": {"mean_from_its_crystal_eV": {"r²SCAN": 1.17, "r²SCAN+rVV10": 1.16, "PBEsol": 1.34}, "mean_from_the_free_atom_eV": {"r²SCAN": -2.26, "r²SCAN+rVV10": -2.66, "PBEsol": -2.4, "HSE06": -1.34, "DD-PBE0": -1.29}, "r²SCAN_lowest_sites": {"cell 1": {"from_its_crystal_eV": 0.94, "charge_correction_in_that_eV": 0.27, "film's_bonds_changed": {"broken": {"Si–N": 1}}, "neighbours_Å": "N 2.24, Si 2.25", "guest's_Bader_charge_e": -0.69, "cell's_moment_μB": 0, "atoms_within_3.6_Å_of_the_guest_xyz": "N -1.32 0.73 -1.65; Si 1.24 -0.52 1.81; H -2.23 0.61 -1.20; H -1.92 -1.04 1.75; Si -0.80 -0.76 -2.62; H -1.12 2.16 1.69; N -0.79 -2.27 -1.75; N 0.09 -0.23 3.09; N 0.85 -0.41 -2.96; N 2.31 0.77 1.94; H 1.79 1.63 2.02; Si -1.23 -1.30 3.02; Si -1.19 2.41 -2.31; N 0.47 -3.49 0.46; Si 0.48 -3.32 -1.25"}, "cell 2": {"from_its_crystal_eV": 1.48, "charge_correction_in_that_eV": 0.31, "film's_bonds_changed": {"broken": {"N–H": 1}}, "neighbours_Å": "H 1.59, N 2.07, H 2.16", "guest's_Bader_charge_e": 0.02, "cell's_moment_μB": 0, "atoms_within_3.6_Å_of_the_guest_xyz": "H -0.50 0.39 1.46; N 0.51 -0.48 -1.95; H 1.27 -0.34 1.71; H -1.05 2.03 0.58; H -2.26 0.03 -1.08; H 1.60 2.34 0.08; N -1.23 2.78 -0.08; H -0.38 -2.06 2.23; Si 0.21 -2.17 -2.18; Si 0.16 0.80 -3.02; N 1.73 -0.66 2.59; N -2.88 0.84 -1.11; H 0.22 -3.22 -0.08; H 3.16 -0.13 -1.04; H -2.46 -2.12 1.05; H -2.01 0.09 2.77; Si -2.07 2.29 -1.48; H -1.26 -2.36 -2.35; N -1.03 2.05 -2.76"}, "cell 3": {"from_its_crystal_eV": 1.07, "charge_correction_in_that_eV": 0.27, "film's_bonds_changed": {"broken": {"Si–N": 10, "Si–H": 1, "N–H": 2}, "made": {"Si–N": 10, "Si–H": 2, "N–H": 1}}, "neighbours_Å": "N 2.02, N 2.05, H 2.18, N 2.65, Si 2.75", "guest's_Bader_charge_e": 0.19, "cell's_moment_μB": 0, "highest_filled_level": {"over_the_film's_valence_edge_eV": 1.15, "share_on_the_guest": 0.17}, "atoms_within_3.6_Å_of_the_guest_xyz": "N 1.37 0.56 1.37; N -0.85 -1.14 -1.48; H -0.05 -2.14 0.41; Si 1.88 -1.01 1.18; H 1.67 -1.81 -0.05; H -1.99 1.61 0.44; H -1.62 -1.95 0.60; N -0.69 1.73 -1.89; Si -1.59 0.21 -2.16; Si -1.11 2.49 -0.35; N -0.86 -2.59 0.82; H 1.55 -0.55 -2.53; N 0.09 2.93 0.78; Si 1.24 2.15 1.77; H -3.00 0.83 -0.44; N 1.02 -1.80 2.39; Si 0.07 -2.37 -2.11; H 3.06 1.04 0.06; H 1.52 -2.31 -1.79; N -3.08 0.37 -1.33; Si 0.78 1.64 -2.90; N 1.14 0.04 -3.24"}, "cell 4": {"from_its_crystal_eV": 1.17, "charge_correction_in_that_eV": 0.34, "film's_bonds_changed": {"broken": {"N–H": 1}}, "neighbours_Å": "H 1.57, N 2.11", "guest's_Bader_charge_e": -0.02, "cell's_moment_μB": 0, "highest_filled_level": {"over_the_film's_valence_edge_eV": 0.67, "share_on_the_guest": 0.18}, "atoms_within_3.6_Å_of_the_guest_xyz": "H -0.34 -1.50 0.29; N 0.48 2.03 -0.36; H 0.02 1.30 1.99; H 1.23 -1.80 -1.20; H 2.56 -1.02 1.16; N 0.37 2.20 2.32; Si -0.27 2.80 -1.64; Si 0.58 3.15 0.91; N 1.68 -2.41 -1.89"}}}, "0": {"mean_from_its_crystal_eV": {"r²SCAN": 2.07, "r²SCAN+rVV10": 2.01, "PBEsol": 2.03}, "mean_from_the_free_atom_eV": {"r²SCAN": -1.36, "r²SCAN+rVV10": -1.81, "PBEsol": -1.7, "HSE06": -0.65, "DD-PBE0": -0.63}, "r²SCAN_lowest_sites": {"cell 1": {"from_its_crystal_eV": 2.11, "film's_bonds_changed": {"broken": {"Si–N": 1}}, "neighbours_Å": "N 2.25, Si 2.30", "guest's_Bader_charge_e": -0.35, "cell's_moment_μB": 1.0, "guest's_Hirshfeld_moment_μB": 0.26, "atoms_within_3.6_Å_of_the_guest_xyz": "N -1.44 0.65 -1.59; Si 1.09 -0.67 1.91; H -2.34 0.52 -1.12; Si -0.97 -0.85 -2.61; N 2.10 0.68 1.92; H -2.09 -1.14 1.74; H 1.58 1.54 2.04; H -1.30 2.08 1.78; N -0.96 -2.33 -1.69; N 0.68 -0.49 -2.92; N -0.11 -0.32 3.09; H 2.18 2.70 -0.57; Si -1.36 2.33 -2.29; H 0.83 0.36 -3.46; N 2.06 -2.06 2.10; N 0.29 -3.56 0.48"}, "cell 2": {"from_its_crystal_eV": 2.33, "film's_bonds_changed": {"broken": {"Si–H": 1}}, "neighbours_Å": "H 1.67, Si 2.33, N 2.57", "guest's_Bader_charge_e": -0.46, "cell's_moment_μB": 1.0, "guest's_Hirshfeld_moment_μB": 0.42, "highest_filled_level": {"over_the_film's_valence_edge_eV": 1.75, "share_on_the_guest": 0.38}, "lowest_empty_level": {"over_the_film's_valence_edge_eV": 3.04, "share_on_the_guest": 0.36}, "atoms_within_3.6_Å_of_the_guest_xyz": "H -0.50 0.51 1.51; Si 2.29 0.14 0.41; N -2.41 0.35 -0.82; H -2.24 1.22 -0.30; H -1.34 -0.76 2.07; H -0.26 2.29 1.39; N -0.16 -2.95 -0.75; H 2.53 -0.73 -1.63; H -1.15 -2.89 -0.94; H -0.79 3.03 -0.99; N 2.64 1.89 0.69; N 3.16 -0.19 -1.02; N 2.71 -1.09 1.64; H 2.11 -0.95 2.46; N -0.79 1.50 -3.02; Si -2.28 0.71 -2.55; N -1.82 -1.49 2.60"}, "cell 3": {"from_its_crystal_eV": 1.9, "film's_bonds_changed": {"broken": {"Si–N": 2, "Si–H": 2, "N–H": 1}, "made": {"Si–N": 2, "Si–H": 1, "N–H": 2}}, "neighbours_Å": "H 2.26, Si 2.33", "guest's_Bader_charge_e": -0.77, "cell's_moment_μB": 1.0, "guest's_Hirshfeld_moment_μB": 0.38, "highest_filled_level": {"over_the_film's_valence_edge_eV": 2.86, "share_on_the_guest": 0.25}, "atoms_within_3.6_Å_of_the_guest_xyz": "H 0.03 2.10 -0.82; Si 0.93 -2.13 -0.22; H 1.86 1.15 1.39; H -1.28 -0.93 -2.58; H -2.14 0.87 2.02; H -0.50 1.71 2.73; N 0.40 3.01 -1.20; N 0.10 -3.15 1.03; N -2.45 -1.80 1.51; N 2.67 -2.14 0.11; Si -0.99 -2.50 2.20; N 2.27 1.81 2.06; N -0.63 -1.21 3.31; H 0.34 -0.95 3.45"}, "cell 4": {"from_its_crystal_eV": 1.93, "film's_bonds_changed": {"broken": {"Si–H": 1, "Si–N": 1}, "made": {"N–H": 1}}, "neighbours_Å": "N 2.17, Si 2.27, Si 2.51", "guest's_Bader_charge_e": -0.76, "cell's_moment_μB": 1.0, "guest's_Hirshfeld_moment_μB": 0.22, "highest_filled_level": {"over_the_film's_valence_edge_eV": 2.36, "share_on_the_guest": 0.21}, "lowest_empty_level": {"over_the_film's_valence_edge_eV": 3.46, "share_on_the_guest": 0.21}, "atoms_within_3.6_Å_of_the_guest_xyz": "N -1.54 1.27 0.85; Si 1.44 -1.43 -1.02; Si 0.70 0.37 2.38; H 0.71 1.51 -1.99; Si -2.68 0.09 0.74; N 2.38 0.48 1.85; N -2.23 -1.38 1.60; N -3.09 -0.36 -0.94; N 3.06 -1.01 -0.45; Si -1.37 2.94 0.80; N 0.51 1.42 -2.98; N -0.01 -1.00 3.26; Si -0.95 -2.17 2.46; H -1.72 2.64 -1.41; N 1.32 -3.13 -0.63; N 1.58 -1.34 -2.80; Si 3.15 -0.99 1.28; Si 0.37 -0.25 -3.54; N -1.28 -0.76 -3.25"}}}, "+1": {"mean_from_its_crystal_eV": {"r²SCAN": 1.54, "r²SCAN+rVV10": 1.43, "PBEsol": 1.34}, "mean_from_the_free_atom_eV": {"r²SCAN": -1.89, "r²SCAN+rVV10": -2.38, "PBEsol": -2.39, "HSE06": -1.48, "DD-PBE0": -1.5}, "r²SCAN_lowest_sites": {"cell 1": {"from_its_crystal_eV": 1.99, "charge_correction_in_that_eV": 0.18, "film's_bonds_changed": {"broken": {"Si–H": 2}, "made": {"N–H": 1}}, "neighbours_Å": "H 1.67, Si 2.37, Si 2.44, N 2.58", "guest's_Bader_charge_e": -0.75, "cell's_moment_μB": 0, "lowest_empty_level": {"over_the_film's_valence_edge_eV": 2.52, "share_on_the_guest": 0.25}, "atoms_within_3.6_Å_of_the_guest_xyz": "H -1.11 1.23 0.23; Si 1.47 -1.80 -0.47; Si 1.26 1.00 1.83; N -1.22 -0.91 -2.08; H -2.44 0.57 0.82; H -1.39 -1.79 -1.59; H -0.24 -1.72 2.29; H 2.06 0.54 -2.08; H -0.97 1.61 -2.49; N 0.49 2.53 1.92; N 3.09 -1.18 -0.24; Si 0.23 -1.32 -3.08; N 1.00 -2.49 -2.05; N 1.28 -3.12 0.64; N 2.95 1.24 1.35; Si -2.80 -0.12 -2.09; N 2.88 1.08 -1.75; H 0.37 3.42 -0.84; Si 3.53 0.50 -0.11"}, "cell 2": {"from_its_crystal_eV": 1.77, "charge_correction_in_that_eV": 0.17, "film's_bonds_changed": {"broken": {"Si–H": 1}, "made": {"N–H": 1}}, "neighbours_Å": "Si 2.29, N 2.38", "guest's_Bader_charge_e": -0.57, "cell's_moment_μB": 0, "atoms_within_3.6_Å_of_the_guest_xyz": "Si 1.38 0.61 -1.72; H 1.28 0.79 1.80; N -0.72 -1.74 1.46; H 1.83 -1.93 0.92; H 0.10 -2.30 1.72; N 2.38 -0.82 -1.50; N -2.66 -1.24 -0.17; Si -1.81 -2.62 0.39; Si 2.53 -2.09 -0.34; N -3.01 1.49 0.13; N 1.67 1.02 2.75; Si -3.26 -0.02 0.91; Si -1.43 -1.10 2.93; N 0.58 0.88 -3.29; H 1.46 3.08 0.75; N -2.47 0.16 2.46; N -2.53 0.27 -2.54"}, "cell 3": {"from_its_crystal_eV": 1.08, "charge_correction_in_that_eV": 0.15, "film's_bonds_changed": {"broken": {"Si–N": 2, "Si–H": 2, "N–H": 1}, "made": {"Si–N": 2, "Si–H": 1, "N–H": 2}}, "neighbours_Å": "Si 2.28", "guest's_Bader_charge_e": -0.65, "cell's_moment_μB": 0, "atoms_within_3.6_Å_of_the_guest_xyz": "Si 0.95 -2.08 0.00; H 0.01 2.23 -1.40; H -1.32 -0.78 -2.38; H 2.13 1.11 1.69; H -2.14 1.00 2.19; N 0.08 -3.01 1.23; N 0.36 3.10 -1.00; N 2.65 -1.96 0.35; N 0.94 -2.87 -1.57; N -2.46 -1.67 1.72; Si -1.01 -2.36 2.42; H -0.55 1.83 3.00"}, "cell 4": {"from_its_crystal_eV": 1.32, "charge_correction_in_that_eV": 0.18, "film's_bonds_changed": {"broken": {"Si–H": 1}, "made": {"N–H": 1}}, "neighbours_Å": "N 2.19, Si 2.22", "guest's_Bader_charge_e": -0.73, "cell's_moment_μB": 0, "atoms_within_3.6_Å_of_the_guest_xyz": "N -1.10 1.19 1.47; Si 1.52 -1.35 -0.89; H 0.82 1.67 -1.82; Si 0.42 0.65 2.56; Si -2.56 0.18 1.08; N 2.11 0.66 1.94; N -2.99 -0.10 -0.64; N -2.21 -1.32 1.81; N 3.08 -0.85 -0.23; N 0.53 1.55 -2.79; N -1.24 -0.59 -3.00; H -1.62 2.64 -1.13; N 1.64 -1.20 -2.63; Si -1.15 2.93 1.10; N 1.38 -3.02 -0.42; Si 0.40 -0.11 -3.36; N -0.98 3.20 -0.55; N -0.07 -0.81 3.40; Si -2.60 0.26 -2.34; Si 3.07 -0.79 1.51; Si -0.93 -2.11 2.66"}}}, "+2": {"mean_from_its_crystal_eV": {"r²SCAN": 4.1, "r²SCAN+rVV10": 3.94, "PBEsol": 3.72}, "mean_from_the_free_atom_eV": {"r²SCAN": 0.67, "r²SCAN+rVV10": 0.12, "PBEsol": -0.02, "HSE06": 1.04, "DD-PBE0": 1.03}, "r²SCAN_lowest_sites": {"cell 1": {"from_its_crystal_eV": 4.68, "charge_correction_in_that_eV": 0.81, "film's_bonds_changed": {"broken": {"Si–H": 2}, "made": {"N–H": 1}}, "neighbours_Å": "H 1.64, Si 2.44, Si 2.46, N 2.62", "guest's_Bader_charge_e": -0.58, "cell's_moment_μB": 1.0, "guest's_Hirshfeld_moment_μB": 0.17, "atoms_within_3.6_Å_of_the_guest_xyz": "H -1.09 1.22 0.14; Si 1.48 -1.87 -0.54; Si 1.24 1.04 1.85; N -1.27 -0.90 -2.11; H -2.55 0.07 1.03; H -1.44 -1.79 -1.64; H -0.27 -1.70 2.24; H 2.03 0.56 -2.11; H -1.01 1.62 -2.51; N 0.42 2.54 1.88; N 3.02 -1.15 -0.26; N 0.96 -2.46 -2.09; Si 0.17 -1.29 -3.13; N 1.24 -3.11 0.61; N 2.91 1.26 1.33; N 2.84 1.11 -1.77; Si 3.49 0.54 -0.14; Si -2.85 -0.11 -2.11; H 0.33 3.45 -0.88"}, "cell 2": {"from_its_crystal_eV": 4.48, "charge_correction_in_that_eV": 0.8, "film's_bonds_changed": {"broken": {"Si–H": 1}, "made": {"N–H": 1}}, "neighbours_Å": "N 2.32, Si 2.32", "guest's_Bader_charge_e": -0.27, "cell's_moment_μB": 1.0, "guest's_Hirshfeld_moment_μB": 0.26, "atoms_within_3.6_Å_of_the_guest_xyz": "N -0.69 -1.64 1.48; Si 1.34 0.73 -1.75; H 1.30 0.89 1.85; N 2.33 -0.69 -1.37; H 0.10 -2.22 1.76; N -2.62 -1.12 -0.15; H 1.87 -1.94 1.03; Si -1.81 -2.53 0.42; Si 2.55 -2.05 -0.25; Si -3.25 0.09 0.95; N -2.99 1.60 0.16; Si -1.42 -1.00 2.96; N 1.68 1.11 2.79; N 0.55 0.99 -3.28; N -2.46 0.26 2.49; N -2.52 0.38 -2.51"}, "cell 3": {"from_its_crystal_eV": 3.38, "charge_correction_in_that_eV": 0.52, "film's_bonds_changed": {"broken": {"Si–N": 2, "Si–H": 2, "N–H": 1}, "made": {"Si–N": 2, "Si–H": 1, "N–H": 2}}, "neighbours_Å": "Si 2.28", "guest's_Bader_charge_e": -0.64, "cell's_moment_μB": 1.0, "atoms_within_3.6_Å_of_the_guest_xyz": "Si 0.93 -2.08 0.00; H -0.04 2.22 -1.41; H -1.36 -0.80 -2.39; H 2.07 1.12 1.67; H -2.16 1.01 2.17; N 0.06 -3.02 1.21; N 0.32 3.10 -1.02; N 2.64 -1.98 0.34; N 0.91 -2.87 -1.58; N -2.48 -1.66 1.69; Si -1.03 -2.36 2.40; H -0.53 1.85 2.99; N 2.93 1.61 -1.29"}, "cell 4": {"from_its_crystal_eV": 3.85, "charge_correction_in_that_eV": 0.87, "film's_bonds_changed": {"broken": {"Si–H": 1}, "made": {"N–H": 1}}, "neighbours_Å": "Si 2.27, N 2.28, N 2.51", "guest's_Bader_charge_e": -0.31, "cell's_moment_μB": 1.0, "guest's_Hirshfeld_moment_μB": 0.34, "highest_filled_level": {"over_the_film's_valence_edge_eV": -0.82, "share_on_the_guest": 0.29}, "lowest_empty_level": {"over_the_film's_valence_edge_eV": -0.1, "share_on_the_guest": 0.34}, "atoms_within_3.6_Å_of_the_guest_xyz": "Si 1.85 -1.20 -0.52; N -0.72 1.25 1.77; N -0.84 -0.42 -2.32; H 1.15 1.92 -1.50; N -2.73 0.07 -0.24; Si -2.29 0.33 1.50; H -0.96 -1.43 -2.33; Si 0.75 0.09 -2.99; Si -2.36 0.45 -1.94; Si 0.69 0.79 2.94; N 0.85 1.76 -2.46; N 1.95 -1.02 -2.26; N -1.94 -1.18 2.19; H -1.32 2.79 -0.78; N 1.66 -2.84 -0.05; N 2.33 0.81 2.26; N -0.65 3.32 -0.21; N 3.34 -0.64 0.15; Si -0.81 3.03 1.44"}}}, "+3": {"mean_from_its_crystal_eV": {"r²SCAN": 6.05, "r²SCAN+rVV10": 5.85, "PBEsol": 5.41}, "mean_from_the_free_atom_eV": {"r²SCAN": 2.62, "r²SCAN+rVV10": 2.03, "PBEsol": 1.67, "HSE06": 2.5, "DD-PBE0": 2.43}, "r²SCAN_lowest_sites": {"cell 1": {"from_its_crystal_eV": 6.44, "charge_correction_in_that_eV": 1.9, "film's_bonds_changed": {"broken": {"Si–H": 1}, "made": {"Si–N": 1, "N–H": 1}}, "neighbours_Å": "N 2.09, N 2.14", "guest's_Bader_charge_e": 0.33, "cell's_moment_μB": 0, "atoms_within_3.6_Å_of_the_guest_xyz": "N 0.19 1.33 1.60; N -0.15 -1.53 -1.48; H 1.61 0.96 -1.55; H 0.67 -2.12 -1.31; H -0.39 2.16 1.51; N 0.12 -1.32 2.42; Si 0.20 -0.33 -2.79; Si -0.36 0.25 2.84; H 1.80 -2.26 0.63; N 1.65 0.55 -2.48; Si -1.68 -2.44 -1.02; Si -0.19 -2.76 1.54; N -1.66 -2.60 0.68; H -2.77 1.55 -0.57; N -1.33 0.49 -2.94; Si 1.86 1.83 2.10; H 3.41 0.03 -0.16; N 1.27 -3.13 0.73; N -2.90 -1.35 -1.50"}, "cell 2": {"from_its_crystal_eV": 6.38, "charge_correction_in_that_eV": 1.84, "film's_bonds_changed": {"broken": {"Si–H": 1}, "made": {"Si–N": 1, "N–H": 1}}, "neighbours_Å": "N 2.11, N 2.16", "guest's_Bader_charge_e": 0.35, "cell's_moment_μB": 0, "atoms_within_3.6_Å_of_the_guest_xyz": "N 2.09 -0.19 0.14; N -2.03 0.71 -0.22; H 2.34 0.81 0.19; H 1.01 -2.55 0.93; N -0.28 2.90 -0.08; Si -1.89 0.88 -2.06; N -1.29 -0.94 2.48; Si -1.79 2.34 0.61; N -0.41 1.73 -2.60; H 0.49 3.09 0.54; Si 2.59 -0.92 1.70; N 1.38 -2.31 1.86; Si 3.01 -0.68 -1.39; N -1.91 -0.70 -2.75; N 0.41 0.98 3.29; Si -1.25 0.73 3.17; Si -3.54 -0.34 0.08; H 0.83 1.84 2.95"}, "cell 3": {"from_its_crystal_eV": 5.19, "charge_correction_in_that_eV": 1.86, "film's_bonds_changed": {"broken": {"Si–N": 2, "Si–H": 2, "N–H": 1}, "made": {"Si–N": 2, "N–H": 2}}, "neighbours_Å": "H 1.55, N 2.30, Si 2.46, N 2.49", "guest's_Bader_charge_e": -0.04, "cell's_moment_μB": 0, "lowest_empty_level": {"over_the_film's_valence_edge_eV": 1.3, "share_on_the_guest": 0.09}, "atoms_within_3.6_Å_of_the_guest_xyz": "H 0.86 0.62 -1.13; N -1.09 -0.81 1.86; Si 2.06 -1.32 0.21; N -2.26 0.72 -0.78; H -2.22 -0.02 -1.49; N 1.35 -2.26 1.50; H 0.02 -2.16 -2.20; Si 0.30 -1.60 2.71; H -0.83 1.82 2.47; Si -1.74 0.68 2.62; H 1.27 2.97 -0.70; N 2.22 -2.09 -1.34; Si -2.49 -1.86 1.68"}, "cell 4": {"from_its_crystal_eV": 6.19, "charge_correction_in_that_eV": 1.89, "film's_bonds_changed": {"broken": {"Si–H": 1}, "made": {"Si–N": 1, "N–H": 1}}, "neighbours_Å": "N 2.09, N 2.14, Si 2.46, N 2.56", "guest's_Bader_charge_e": 0.16, "cell's_moment_μB": 0, "lowest_empty_level": {"over_the_film's_valence_edge_eV": 0.48, "share_on_the_guest": 0.33}, "atoms_within_3.6_Å_of_the_guest_xyz": "N 0.55 2.01 0.24; N -0.14 -1.79 1.17; H -2.09 -0.38 0.84; Si 1.42 -0.83 -1.83; N -0.29 0.73 2.43; H 0.76 -2.26 1.01; Si 1.14 1.65 1.91; N 2.65 0.11 -1.15; Si -0.03 -0.93 2.75; N -2.63 -1.21 1.10; Si 3.11 -0.19 0.45; N 1.33 -2.52 -1.40; Si -1.61 -2.66 0.83; N 2.58 -1.77 1.03; Si -0.68 3.20 0.66; N 2.76 1.07 1.61; Si 0.69 3.02 -1.37; N 1.15 -0.24 -3.34; N -1.77 -2.99 -0.87; H -1.78 2.75 1.47; H -0.38 2.00 -2.96"}}}}, "doubts": ["Some of these results are doubtful; see the notes after them."], "notes_on_the_results": {"doubts": ["No lower charge than the stablest was tried.", "At charge −1 in cell 3, the film ends 0.21 eV lower in r²SCAN once the guest is taken out again, and that gain isn't counted.", "At charge 0 in cell 4, the guest binds to or undoes a flaw of the cell's own (N with 2 bonds), which may hold some of the charge, and may be rarer in a real film.", "At charge +1 in cell 4, the guest binds to or undoes a flaw of the cell's own (N with 2 bonds), which may hold some of the charge, and may be rarer in a real film.", "At charge +1, the cells' sites rank quite differently in PBEsol than in r²SCAN, so the mean there is probably too high, and its levels unsure.", "At charge +2 in cell 1, the charge may only just stay at the guest, as it didn't in the search's first look, which can have been at another site.", "At charge +2 in cell 3, in r²SCAN, r²SCAN+rVV10, PBEsol, HSE06 and DD-PBE0, a hole lies in the film, or in a new bond between its anions.", "At charge +2 in cell 4, the guest binds to or undoes a flaw of the cell's own (N with 2 bonds), which may hold some of the charge, and may be rarer in a real film.", "At charge +3 in cell 4, the guest binds to or undoes a flaw of the cell's own (N with 2 bonds), which may hold some of the charge, and may be rarer in a real film."]}, "run_times": ["the guest's starting places, by geometry alone, 4 runs: 26 to 53 s each on 4 vCPUs (Intel Xeon).", "relaxations with a learned potential, and not DFT, 40 runs (133 atoms): 6 to 31 s each on one shared H100.", "relaxations at each charge, in r²SCAN at the searches' cutoff, in our DFT code, 4 runs (133 atoms): 83 to 145 s each on one H100.", "relaxations at each charge, in r²SCAN at the searches' cutoff, in our DFT code, 14 runs (133 atoms): 57 to 837 s each on 4 vCPUs (AMD EPYC 9755).", "single points in r²SCAN, then r²SCAN+rVV10, then PBEsol, with the search for lower states, in our DFT code, 24 runs (132 to 133 atoms): 40 to 422 s each on 8 vCPUs (AMD EPYC, AMD EPYC 9755).", "single points in HSE06, then DD-PBE0, with the search for lower states, in our DFT code, 4 runs (132 atoms): 13 to 18 s each on one H200.", "relaxations of the film with the guest taken out, in r²SCAN at the searches' cutoff, in our DFT code, 5 runs (132 atoms): 280 to 488 s each on 4 vCPUs (AMD EPYC 9755).", "single points in r²SCAN, with the search for lower states, in our DFT code, 5 runs (132 atoms): 51 to 264 s each on 8 vCPUs (AMD EPYC 9755).", "single points in HSE06, then DD-PBE0, with the search for lower states, in our DFT code, 20 runs (133 atoms): 14 to 42 s each on one H100.", "the free atom in r²SCAN, in our DFT code (1 atoms): 26 s on 8 vCPUs (AMD EPYC).", "the free atom in r²SCAN+rVV10, in our DFT code (1 atoms): 33 s on 8 vCPUs (AMD EPYC).", "the free atom in PBEsol, in our DFT code (1 atoms): 16 s on 8 vCPUs (AMD EPYC).", "the free atom in HSE06, in our DFT code (1 atoms): 22 s on 8 vCPUs (AMD EPYC).", "the free atom in DD-PBE0, in our DFT code (1 atoms): 43 s on 8 vCPUs (Intel Xeon).", "the guest's own crystal, relaxed in r²SCAN, in our DFT code (1 atoms): 10 s on 8 vCPUs (AMD EPYC).", "the guest's own crystal, relaxed in r²SCAN+rVV10, in our DFT code (1 atoms): 11 s on 8 vCPUs (AMD EPYC).", "the guest's own crystal, relaxed in PBEsol, in our DFT code (1 atoms): 8 s on 8 vCPUs (AMD EPYC)."]}